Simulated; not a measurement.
{"formula": "FeRh5Al4", "space_group": "P4/mmm", "property": "orbital make-up of the electronic states", "method": {"name": "r²SCAN, with Löwdin's projections of the states", "program": "our DFT code", "known_error": "In our tests on 61 crystals, our DFT code and VASP agreed within 0.05 eV on a centre and 1 point on a share nine times in ten, but another choice of orbitals often changes a share by 10 to 60% of itself, and typically moves a centre by 0.1 eV, or by 0.3 for an early metal's d and 0.7 for a metal's p."}, "notes": ["Our DFT code projects the states on free atoms' orbitals, made orthogonal by Löwdin's method, and our own script averages over energy, so counts and shares are approximate.", "A shell's centre is the mean energy of the middle 80% of its filled states, over all its element's atoms, and its marks are the means around their 10% and 90% points. Its count includes its share of the bonds, so a formally empty shell has one too.", "Energies are from the Fermi level, and states are counted down to −12 eV, or −17 for Al 3p. A shell may have gaps between its marks, so its centre is a mean and needn't be a level. Weight in a distant band can pull a mark far out, and the centre too.", "Densities of states are of both spins, and are converged to about 5%, except beside narrow peaks and in dips. Those at the Fermi level are averaged over about 0.1 eV, so beside a steep edge they take in its tail.", "The rest of the states lies in shells that aren't named, such as most elements' outer s, or in no orbital, as between the atoms. Most metals' empty p shells aren't projected on, so their neighbours' counts and shares take in part of that weight.", "The remaining notes are on the crystal's structure and ground state.", "r²SCAN puts the magnetic metals Cr, Fe and Co too low in energy beside many of their compounds, so one that has been made can seem unstable, most of all where that element is among its competing phases.", "r²SCAN can give a metal moments that are too large, or that the real one lacks, and can choose the wrong order."], "values": {"filled_shells": {"Fe 3d": {"electrons_per_atom": 6.4, "centre_eV": -4.05, "lower_mark_eV": -5.8, "upper_mark_eV": -1.5}, "Rh 4d": {"electrons_per_atom": 8.5, "centre_eV": -3.47, "lower_mark_eV": -5.8, "upper_mark_eV": -1.7}, "Al 3p": {"electrons_per_atom": 2.1, "centre_eV": -4.75, "lower_mark_eV": -8.1, "upper_mark_eV": -1.7}}, "states_at_the_fermi_level_per_eV_per_atom": 0.27, "mean_states_per_eV_per_atom_in_ranges_from_the_fermi_level": {"−1.5 to 0 eV": 0.26, "−0.3 to 0 eV": 0.25, "0 to 0.3 eV": 0.37, "0 to 1.5 eV": 0.59}, "shares_at_the_fermi_level_percent": {"Rh 4d": 49, "Fe 3d": 26, "Al 3p": 16, "the rest": 8}, "states_at_the_fermi_level_per_eV_per_atom_of_its_element": {"Fe 3d": 0.69, "Rh 4d": 0.26, "Al 3p": 0.11}}, "structure": {"cell": {"a": 2.976, "c": 14.947}, "sites": [["Fe", "1a", 0, 0, 0], ["Rh", "1d", 0.5, 0.5, 0.5], ["Rh", "2h", 0.5, 0.5, 0.102], ["Rh", "2h", 0.5, 0.5, 0.3013], ["Al", "2g", 0, 0, 0.1997], ["Al", "2g", 0, 0, 0.4]], "relaxed_in": "r²SCAN", "starting_structure": "a calculated one from the Alexandria database"}, "ground_state": {"method": "r²SCAN", "program": "our DFT code", "energy_above_hull_meV_per_atom": 10, "magnetic_order": "ferromagnetic"}, "notes_on_the_results": {"notes": ["Within 1.5 eV of the Fermi level the density of states, per eV and atom and averaged over about 0.1 eV, is highest (0.85) at +0.50 eV. It stays above half of that from +0.23 to +1.48 eV. Within 1.5 eV of the Fermi level it is lowest (0.15) at −0.45 eV."]}, "run_times": {"this_property": ["Our DFT code, r²SCAN single point with density of states (10 atoms, 432 k-points, 2,420-point k-mesh for the density of states, spin-polarised): 34 s on 16 vCPUs (AMD EPYC)."]}}